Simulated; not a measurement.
{"formula": "Ba2MgSeO6", "space_group": "Fm-3m", "property": "surface energy and band edges", "of": {"face": "(1 1 1)", "termination": "half a plane of Mg, with Ba at 1.15 Å beneath it as cut"}, "method": {"name": "r²SCAN on a slab, with HSE06 for the band edges that are marked so", "program": "dft", "known_error": "In our tests on ten faces, ionisation energies were on average 0.4 eV off in HSE06 and 0.8 in r²SCAN, and up to 1.1 and 1.7 too low (MgO), and seven faces' affinities 0.3 and 0.4 eV off on average, and up to 0.9 and 1.2; the surface energy is untested."}, "notes": ["The band edges are the crystal's own, and leave out the face's states in the gap.", "The cut leaves half of one plane on each side, and a face that ends in a whole plane can have very different values.", "The cut breaks 21.8 Ba–O (2.82 Å) and 10.9 Mg–O (2.15 Å) bonds per nm², for the two new faces together.", "The slab is bare and stoichiometric. A learned potential (PET-OMat) chose its cut and starting positions, from which r²SCAN relaxed it, with its middle held. A reconstruction may have been missed.", "The remaining notes are on the crystal's structure and ground state.", "The gap in r²SCAN is typically 20 to 30% too narrow, by our tests."], "values": {"surface_energy_J_per_m2": 1.11, "ionisation_energy_eV": 3.93, "electron_affinity_eV": 2.41, "ionisation_energy_hse06_eV": 4.69, "electron_affinity_hse06_eV": 2.04, "gap_at_face_eV": 1.39, "filled_surface_states_above_valence_top_eV": 0.13, "tensile_surface_stress_averaged_over_directions_N_per_m": -0.6, "outer_atoms_move_out_from_slab_middle_A": {"Mg": -0.61}}, "structure": {"cell": {"a": 7.967}, "sites": [["Ba", "8c", 0.25, 0.25, 0.25], ["Mg", "4a", 0, 0, 0], ["Se", "4b", 0.5, 0.5, 0.5], ["O", "24e", 0.2701, 0, 0]], "relaxed_in": "r²SCAN", "starting_structure": "a calculated one from the Alexandria database", "slab": {"atoms": 100, "thickness_A": 23.0, "surface_cell": {"a": 5.63, "b": 9.76, "gamma": 90.0}}}, "ground_state": {"method": "r²SCAN", "program": "dft", "energy_above_hull_meV_per_atom": 36, "magnetic_order": "none"}, "run_times": {"this_property": ["The learned potential PET-OMat, first guess at the structure, which DFT may not use (10 atoms): 6 s on 4 vCPUs (AMD EPYC).", "The learned potential PET-OMat, screening and relaxations of candidate slabs, 4 runs (at most 128 atoms): from 47 s (1 face) to 4.2 min (7 faces) on 16 vCPUs (AMD EPYC), summing to 7.5 min.", "r²SCAN relaxation in a fixed cell, 6 runs (cell with vacuum): from 11 s (30 atoms, 9 k-points, 4 steps) to 83 s (90 atoms, 6 k-points, 8 steps) on 16 vCPUs, summing to 3.9 min.", "r²SCAN single point, 7 runs (cell with vacuum): from 18 s (60 atoms, 4 k-points) to 46 s (100 atoms, 12 k-points) on 16 vCPUs (Intel Xeon), summing to 3.4 min.", "r²SCAN single point, 7 runs: from 13 s (10 atoms, 112 k-points) to 81 s (50 atoms, 16 k-points, cell with vacuum) on 4 vCPUs (Intel Xeon), summing to 3.9 min.", "r²SCAN single point with band energies, 3 runs (cell with vacuum): from 38 s (50 atoms, 25 k-points, bands at 17 k-points) to 2.2 min (90 atoms, 9 k-points, bands at 17 k-points) on 16 vCPUs (Intel Xeon), summing to 4.5 min.", "r²SCAN single point with band energies (10 atoms, 4×4×4 k-mesh, bands at 1 k-point): 5 s on 4 vCPUs (Intel Xeon).", "HSE06 single point (10 atoms, 4×4×4 k-mesh): 9 s on 16 vCPUs (AMD EPYC).", "HSE06 single point, 3 runs (cell with vacuum): from 19 s (30 atoms, 9 k-points) to 1.9 min (60 atoms, 6 k-points) on 16 vCPUs, summing to 3.9 min.", "Together these used 6.5 vCPU-hours.", "These runs were for 3 cuts of its faces together."]}}